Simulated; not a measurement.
{"formula": "CaCo3V4O12", "space_group": "P1", "property": "band gap and magnetic moments under pressure", "method": {"name": "r²SCAN+U (U = 2.3 eV on Co and 1 eV on V), from cells of slightly less and more volume with the shape and atoms relaxed, at 0 K", "program": "dft", "known_error": "In our tests of r²SCAN on nine mostly stiff crystals without moments, the gap's dE/d ln V was on average 1.0 eV from the measured one and its dE/dP 7 meV per GPa, though a soft crystal's error per GPa can be many times that, and those tests say nothing of a magnet's slopes."}, "notes": ["The remaining notes are on the crystal's structure and ground state.", "In our tests on oxides, the gap in r²SCAN with a U missed measured ones by 0.5 eV on average, and was about as often too wide as too narrow.", "r²SCAN+U can choose the wrong magnetic order, or give one to a crystal that really has none.", "With a U, an order of the d orbitals can distort a crystal far more than it really does."], "caution": "Some of these results are doubtful; see the notes after them.", "values": {"gap_slope_with_pressure_meV_per_GPa": null, "gap_slope_with_log_volume_eV": null, "least_direct_gap_slope_with_log_volume_eV": 1.45, "log_moment_slope_with_log_volume": 0.29, "hydrostatic_bulk_modulus_GPa": 211}, "structure": {"cell": {"a": 6.353, "b": 6.369, "c": 6.372, "alpha": 109.49, "beta": 109.49, "gamma": 109.25}, "sites": [["Ca", "1a", 0, 0, 0], ["Co", "1a", 0.4522, 0.5022, 0.9561], ["Co", "1a", 0.4961, 0.9592, 0.4531], ["Co", "1a", 0.9979, 0.4905, 0.4939], ["V", "1a", 0.4949, 0.0033, 0.9861], ["V", "1a", 0.5013, 0.4999, 0.491], ["V", "1a", 0.9801, 0.4861, 0.9834], ["V", "1a", 0.9968, 0.9899, 0.4912], ["O", "1a", 0.1049, 0.8163, 0.3046], ["O", "1a", 0.1885, 0.6851, 0.8757], ["O", "1a", 0.2047, 0.3054, 0.4995], ["O", "1a", 0.295, 0.4993, 0.1893], ["O", "1a", 0.297, 0.1155, 0.8239], ["O", "1a", 0.4763, 0.1795, 0.2919], ["O", "1a", 0.5165, 0.8148, 0.6978], ["O", "1a", 0.6909, 0.8859, 0.1879], ["O", "1a", 0.7114, 0.5189, 0.8253], ["O", "1a", 0.8069, 0.6908, 0.5175], ["O", "1a", 0.8219, 0.2909, 0.1147], ["O", "1a", 0.8874, 0.1764, 0.6919]], "relaxed_in": "r²SCAN+U (U = 2.3 eV on Co and 1 eV on V)", "starting_structure": "a measured one from the Crystallography Open Database"}, "ground_state": {"method": "r²SCAN+U", "program": "dft", "energy_above_hull_meV_per_atom": 57, "band_gap_eV": 0.81, "magnetic_order": "antiferromagnetic", "kind_of_order_is_decided_in_this_method": false}, "notes_on_the_results": {"notes": ["With 2% less and more volume (steps of 0.02 in ln V), and the shape and atoms relaxed, in the same magnetic order, the pressure changes by +4.45 and −3.99 GPa, which is a bulk modulus of 211 GPa. Each 1% of volume changes a by 0.30%, b by 0.34% and c by 0.36%, and the angles too.", "The r²SCAN+U gap changes by −44 meV when squeezed and by +54 meV when stretched. Those make no single slope. The squeezed side alone gives a dE/d ln V of 2.20 eV and the stretched side 2.68, and neither counts as a result.", "The least direct gap changes by −27 meV when squeezed and by +31 meV when stretched, so its dE/d ln V is 1.45 eV and its dE/dP is −6.8 meV per GPa.", "The integral of the spin density's size, which is 0.65 μB per atom, changes by −0.57% when squeezed and by +0.58% when stretched, so d ln m/d ln V is 0.29.", "The remaining notes are on the crystal's structure and ground state.", "The crystal's relaxation began in space group Im-3 with 20 atoms in the primitive cell, and didn't keep that symmetry.", "The magnetic order is undecided, since the lowest states are too close to rank with confidence.", "The pattern of the opposed spins is in doubt, since the order that was lowest in rougher runs seems to lack a change of structure by which the ground state gained. The gap depends on the order: in r²SCAN+U and on the same k-points, another state, with a net moment of 7.0 μB per formula unit, has a gap that is 0.25 eV narrower."]}, "run_times": {"this_property": ["r²SCAN+U relaxation in a fixed cell, 11 runs (40 atoms, 100 k-points, spin-polarised): from 3.9 min (1 step) to 33 min (8 steps) on 16 vCPUs (AMD EPYC), summing to 4.0 h.", "r²SCAN+U single point with band energies, 3 runs (40 atoms, 100 k-points, bands at 46 k-points, spin-polarised): 2.5 to 3.5 min each on 16 vCPUs (AMD EPYC), summing to 8.6 min.", "Together these used 66 vCPU-hours."]}}